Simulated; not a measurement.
{"formula": "CrCo3", "space_group": "I4/mmm", "property": "relaxed structure and formation energy", "method": {"name": "r²SCAN", "program": "dft", "known_error": "On magnetic metals in our tests, it missed measured formation enthalpies by 0.08 eV per atom and volumes by 2% on average. Its competing phases and elements may have used any of our builds. Put on one zero, their energies agreed within 0.13 meV per atom in nine of ten, but about one magnetic run in fifty ended in another state."}, "notes": ["A learned potential took the relaxation's first steps, and DFT finished it. No distortion of lower symmetry was looked for, except any that an order of spins or orbitals brings, so the crystal may be unstable against one.", "The hull is built from a list of measured and predicted phases of these elements, in the same method. Most of those were relaxed by a learned potential and then loosely by DFT, which in a few left the potential's cell as it was.", "In our tests the cohesive energies of 22 transition metals missed by 0.4 eV per atom on average, and a compound carries its elements' errors in proportion.", "The states at the Fermi level are averaged over about 0.1 eV.", "A label such as Co1 counts that element's sites, in the structure's order.", "r²SCAN puts the magnetic metals Cr, Fe and Co too low in energy beside many of their compounds, so one that has been made can seem unstable, most of all where that element is among its competing phases. In our tests, the formation energies of CoSb, Co₂P, Zr₂Co, HfCo₂, FeGe, FeSi and Cr₃Si lay about 0.1 to 0.2 eV per atom above measured ones, but those of Pt's alloys with Cr or Fe (CrPt₃, FePt, FePt₃ and Fe₃Pt) lay about as far below.", "r²SCAN can give a metal moments that are too large, or that the real one lacks, and can choose the wrong order."], "values": {"formation_energy_eV_per_atom": 0.173, "energy_above_hull_meV_per_atom": 173, "cohesive_energy_eV_per_atom": 4.24, "band_gap_eV": 0.0, "states_at_fermi_level_per_eV_per_atom": 0.93, "unenhanced_sommerfeld_coefficient_mJ_per_K2_per_mol_of_atoms": 2.18, "density_g_per_cm3": 8.53, "volume_Å3_per_atom": 11.14, "magnetic_order": "ferrimagnetic", "kind_of_order_is_decided_in_this_method": true, "net_moment_μB_per_formula_unit": 1.28, "dimensions_of_bonding": 3, "is_polar": false, "nearest_neighbours_Å": {"Co–Co": 2.49, "Cr–Co": 2.5}, "neighbours": {"Cr": "12 Co (8 at 2.50 and 4 at 2.52 Å) [cuboctahedron]", "Co1": "8 Co (4 at 2.49 and 4 at 2.50 Å) and 4 Cr at 2.52 Å [cuboctahedron]", "Co2": "8 Co (4 at 2.50 and 4 at 2.53 Å) and 4 Cr at 2.50 Å [cuboctahedron]", "Co3": "8 Co (4 at 2.49 and 4 at 2.53 Å) and 4 Cr at 2.50 Å [cuboctahedron]"}, "shortest_distances_of_other_pairs_Å": {"Cr–Cr": 3.54}, "lowest_mixture_of_other_formulas": [{"formula": "Co", "share_of_atoms": 0.75}, {"formula": "Cr", "share_of_atoms": 0.25}], "energy_above_that_mixture_meV_per_atom": 173}, "structure": {"cell": {"a": 3.537, "c": 14.248}, "sites": [["Cr", "4e", 0, 0, 0.1258], ["Co", "4c", 0, 0.5, 0], ["Co", "4d", 0, 0.5, 0.25], ["Co", "4e", 0, 0, 0.3773]], "relaxed_in": "r²SCAN", "before_relaxation": {"source": "a calculated one from the Alexandria database", "space_group": "I4/mmm", "cell": {"a": 3.512, "c": 14.06}, "sites": [["Cr", "4e", 0, 0, 0.1264], ["Co", "4c", 0, 0.5, 0], ["Co", "4d", 0, 0.5, 0.25], ["Co", "4e", 0, 0, 0.3765]]}}, "notes_on_the_results": {"notes": ["The formation energy is relative to antiferromagnetic bcc Cr and ferromagnetic fcc Co (lower in r²SCAN than its usual form).", "Another structure of this formula, one from the Materials Project in space group P6_3/mmc, lies 33 meV per atom below the crystal. That structure has a formation energy of 0.140 eV per atom and 11.1 Å³ per atom, and is listed with 8 atoms in its primitive cell. On its own mesh of k-points, that structure's gap is zero in r²SCAN."]}, "run_times": {"relaxation_and_ground_state": ["The learned potential PET-OMat, first guess at the structure, which DFT may not use (8 atoms): 10 s on 4 vCPUs (AMD EPYC).", "r²SCAN single point, 47 runs (8 atoms): from 8 s (100 k-points, spin-polarised) to 2.2 min (512 k-points, spin-polarised, light settings) on 4 vCPUs (Intel Xeon), summing to 33 min.", "r²SCAN single point, 13 runs (spin-polarised): from 10 s to 46 s (both of those: 16 atoms, 256 k-points, light settings) on 16 vCPUs, summing to 5.5 min.", "r²SCAN relaxation (8 atoms, 512 k-points, spin-polarised, 7 steps): 9.9 min on 16 vCPUs (Intel Xeon).", "r²SCAN single point, with its SCF unconverged (8 atoms, 512 k-points, spin-polarised, light settings): 7.7 min on 4 vCPUs (Intel Xeon).", "r²SCAN single point (8 atoms, 512 k-points, spin-polarised, light settings): 2.4 min on 16 vCPUs (Intel Xeon).", "r²SCAN relaxation (8 atoms, 512 k-points, spin-polarised, 7 steps): 39 s on 16 vCPUs (Intel Xeon).", "r²SCAN single point with band energies (8 atoms, 1,125 k-points, bands at 223 k-points, spin-polarised): 19 s on 16 vCPUs (Intel Xeon).", "Together these used 7.7 vCPU-hours."]}}